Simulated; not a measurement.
{"formula": "Cu2HgSnTe2Se2", "space_group": "C2", "property": "point defect", "of": {"defect": "Se on Te's site"}, "method": {"name": "HSE06 supercell at one k-point, with the atoms held where r²SCAN+rVV10 left them after a search in PBEsol, and corrected for its size", "program": "VASP 6.6.1, with our DFT code for the band gap and the permittivities, and pydefect 0.10.1 for the correction", "known_error": "This sort of defect wasn't checked systematically, but donors' levels deeper than 0.1 eV were 0.3 eV from measured ones on average, and anion vacancies' 0.5 eV; those tests had no host whose gap r²SCAN closes."}, "notes": ["An electron that might trap itself beside it wasn't sought. Only the nearest neighbours are listed, so longer bonds may be left out.", "The remaining notes are on the crystal's structure and ground state.", "r²SCAN+rVV10 puts Cu's and Ag's filled d levels too high, so such a compound's gap is typically 0.6 to 1.1 eV too narrow, and can close."], "caution": "Some of these results are doubtful; see the notes after them.", "values": {"host_band_gap_eV": 0.37, "stable_charges": [0], "transition_levels": []}, "structure": {"cell": {"a": 13.254, "b": 6.028, "c": 6.018, "beta": 116.4}, "sites": [["Cu", "4c", 0.2499, 0, 0.2766], ["Hg", "2a", 0, 0.4976, 0], ["Sn", "2b", 0, 0.0284, 0.5], ["Te", "4c", 0.1451, 0.7609, 0.8873], ["Se", "4c", 0.14, 0.2514, 0.3918]], "relaxed_in": "r²SCAN+rVV10", "starting_structure": "a calculated one from the Open Quantum Materials Database"}, "ground_state": {"method": "r²SCAN+rVV10", "program": "our DFT code", "energy_above_hull_meV_per_atom": 23, "magnetic_order": "none"}, "notes_on_the_results": {"notes": ["Charges from +2 to −2 were calculated, in a supercell of 48 atoms whose images lie 11.2 Å apart. There, at one mean-value k-point, away from Γ, VASP relaxed 16 defect structures with PBEsol, and then, with r²SCAN+rVV10, the best at each charge that the defect held. A relaxation stops, often at its first step in the second functional, once it is predicted to gain under 4 meV more in the first or 8 meV in the second, and that gain is counted. One that runs out of steps may have up to 50 meV left. The size correction (after Kumagai and Oba) uses a static permittivity of 17 to 20 by axis, from our DFT code's perturbation theory with r²SCAN. That functional gives this crystal next to no gap, so the permittivity is a rough one, from a coarse k-mesh that avoids the points of high symmetry.", "VASP then ran HSE06 on one of the defect's structures and on the perfect cell, with the atoms held. Those are the states that were stable in r²SCAN or might become so, and the hybrid hasn't tested any other charge. The valence-band top is the perfect cell's highest level, moved by r²SCAN's step from its k-point to the true top, and the gap of 0.4 eV is HSE06's by our DFT code. Spin–orbit coupling is left out, and may narrow that gap by up to a few tenths of an eV.", "The defect is neutral at every Fermi level, with no level found in the gap. No positive state was found to be stable in the gap. No negative state was found to be stable in the gap.", "Counting from the valence-band top, the study from r²SCAN+rVV10's energies, in the same gap, has no level in the gap.", "At a charge of 0, it has 2 Cu at 2.43 Å, 1 Sn at 2.62 Å and 1 Hg at 2.70 Å, where Te had 2 Cu at 2.57 Å, 1 Sn at 2.78 Å and 1 Hg at 2.80 Å.", "In r²SCAN+rVV10 the crystal's bands meet or nearly do, so its step to the valence-band top is rough."]}, "run_times": {"this_property": ["Our DFT code, r²SCAN single point, 2 runs (8 atoms): 18 s (50 k-points) and 82 s (432 k-points) on 4 vCPUs (Intel Xeon Platinum 8488C).", "Our DFT code, r²SCAN single point with band energies, 3 runs (8 atoms): from 15 s (5×5×5 k-mesh, bands at 4 k-points) to 2.2 min (200 k-points, bands at 296 k-points) on 4 vCPUs (Intel Xeon), summing to 2.8 min.", "Our DFT code, r²SCAN single point with band energies (8 atoms, 200 k-points, bands at 10 k-points): 6 s on 16 vCPUs (AMD EPYC).", "Our DFT code, HSE06 single point with band energies, 3 runs (8 atoms, 75 k-points): from 2.5 min (bands at 2 k-points) to 3.4 min (bands at 5 k-points) on 16 vCPUs (AMD EPYC), summing to 8.8 min.", "Our DFT code, HSE06 single point (8 atoms, 75 k-points): 73 s on 16 vCPUs (AMD EPYC).", "Our DFT code, r²SCAN DFPT permittivity and Born charges with their ground state (8 atoms, 42 k-points): 3.0 min on 16 vCPUs (AMD EPYC).", "Our DFT code, r²SCAN DFPT Γ-point phonons with their ground state (8 atoms, 42 k-points): 78 min on 4 vCPUs (Intel Xeon 6975P-C).", "pydefect, finite-size charge corrections, 14 runs: 1 to 3 s each on 4 vCPUs (AMD EPYC), summing to 29 s.", "Its runs, timed or not, include those on the perfect crystal, and the semilocal search for the defect's structures."]}}